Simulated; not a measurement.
{"step": "Ir(EtCp)(chd)* → Ir(chd)* + (EtCp)*", "abbreviations": {"EtCp": "ethylcyclopentadienyl, C7H9", "chd": "1,3-cyclohexadiene, C6H8"}, "face": "Ir(100)", "about": "Part of a network of reactions for the thermal atomic layer deposition of Ir on itself. The slab was cut from the crystal at rev-vdW-DF2's lattice (a = 3.859 Å), and is 7.7 Å thick, with its lowest 60% of atoms held. In rev-vdW-DF2 its surface energy is 22% above that of the lowest face that was tried, (111). In rev-vdW-DF2's tests of this slab with Cl, CO and an adatom, a finer k-mesh than the energies' moved an energy of adsorption by up to 0.009 eV (0.5%), a wider cell (where the site was the same) by 0.02 eV (0.9%), and more held layers by 0.06 eV (3.3%), where the percentages are of those energies' mean size. This face is as it was cut. A real clean Ir(100) takes on a denser, nearly hexagonal top layer, which many adsorbates undo, and which wasn't calculated.", "method": "Plane-wave PAW DFT in our DFT code. rev-vdW-DF2 made the structures and vibrations, from starts that learned potentials proposed, and r²SCAN+rVV10, optB88-vdW and RPBE are single points on those structures. optB88-vdW is close kin to rev-vdW-DF2, so their agreement shows little, and RPBE has no dispersion, so it binds large fragments too weakly. A star marks what is adsorbed. Each fragment is alone in its cell on a clean face, where a film that grows is crowded and rough. Energies are electronic, with no zero-point energy unless they say so. The slab is Ir125, with its lowest 75 atoms held, in a cell of 1.86 nm² by 30 Å, with a dipole correction. Its k-mesh is 2×2 shifted for structures and 3×3 shifted for energies, which are extrapolated from a Gaussian smearing of 0.2 eV. Each energy had a search for lower electronic states. rev-vdW-DF2's also tested for a magnet, and the other methods have spin only where it found one. Wavenumbers are with the slab held still, so by the reduced mass the stretch of a bond to one of its atoms is too low, by up to about half where that atom is much the lighter. Reactants and products are each at their lowest found, and apart, from runs that aren't among those timed here. For a metal complex that any cycle doses, a whole silane, H2, O2, O3 and N2O, that is only among the forms in which it lands from the gas. Free molecules and solids were relaxed in rev-vdW-DF2 too, in cells and meshes of their own, and each method has one cutoff for them and the slab. Atoms count as bonded within 1.22 times the sum of their covalent radii plus 0.1 Å, and hollows of different stacking aren't told apart.", "search": "The learned potential PET-MAD began 32 scans, and refined the lowest. Another learned potential climbed from 32 copies of the lowest tops. DFT tried 4 of the lowest paths, and a lower one may exist. Moves between sites and conformers are taken to be faster than the step. One calculator jumped between all these structures, which is the likely cause of any warning on its trajectory's energy.", "known_errors": ["Against 15 barriers of small molecules on Ru, Rh, Ir and NiAl, derived from measurements (three are those of functionals that match molecular beams, one of them RPBE), the mean absolute error was 0.41 eV (46% of the mean size) in rev-vdW-DF2, 0.50 (55%) in r²SCAN+rVV10, 0.35 (39%) in optB88-vdW and 0.16 (18%) in RPBE. On average rev-vdW-DF2 put the 7 from the gas 0.56 eV (77%) too low, the 5 splittings on the surface 0.29 eV (31%) too low and the 3 recombinations 0.28 eV (22%) too high. In rev-vdW-DF2, 29 differences between them of over 0.2 eV (0.87 on average) were 58% off, and 86% had the right sign. So rev-vdW-DF2 missed our pass mark (0.2 eV and 25%, with differences under 50% off and 85% right in sign). RPBE met it. Trends between faces are barely tested. No measured case had a halogen, a precursor or a large ligand, or was on Mo or a silicide.", "In all 26 whole reactions that were checked against tabulated enthalpies (of metal halides, carbonyls and RuO₄), all four methods put the way from the gaseous precursor to the film too far uphill, by a mean 1.6 to 1.9 eV a molecule (47% to 57% of the mean size). Their spread doesn't show this error, and how it's shared among the steps is unknown.", "A random 162 steps were searched again on PET-MAD alone, about three times as hard and from another seed. In rev-vdW-DF2 its top was over 0.1 eV lower (about 14% of a typical barrier) in 24, and that much higher in 11. Only 10 of the lower ones were converged saddles that lead to the products, and those were at most 0.5 eV lower.", "As a test of the program alone, VASP made r²SCAN+rVV10 single points on the same structures for 1099 steps of smaller fragments without spin. Its barriers differed from our DFT code's by a mean 0.004 eV (0.6% of their mean size), and by at most 0.03."], "outcome": "On the lowest proposed path DFT couldn't converge this step's saddle, so the barrier is only an estimate, which may be too high or too low. The top is no stationary point: DFT relaxed it with its reacting coordinates held where PET-MAD's path was highest, and with springs on any other bond within the adsorbate that was about to part. ", "reaction_energy_eV": {"rev-vdW-DF2": -4.15, "r²SCAN+rVV10": -4.49, "optB88-vdW": -4.03, "RPBE": -3.46, "range": "1.03 eV, 26% of their mean size (0.46 eV without RPBE)", "signs": "agree"}, "in_rev-vdW-DF2": {"apart": {"Ir(EtCp)(chd)*": "C to 1 Ir (×2)", "Ir(chd)*": "Ir to 4 Ir", "(EtCp)*": "C to 1 Ir (×5)"}, "at_the_top": {"bonds_to_the_slab_Å": {"C9–Ir(s)": [2.22], "C10–Ir(s)": [2.13], "C12–Ir(s)": [2.15], "C14–Ir(s)": [2.15], "C16–Ir(s)": [2.5]}, "own_bonds_Å": {"C2–C6": 1.52, "C6–C9": 1.52, "C9–C10": 1.51, "Ir1–C12": 2.37, "C10–C12": 1.51, "Ir1–C14": 2.13, "C12–C14": 1.52, "C9–C16": 1.44, "C14–C16": 1.47, "Ir1–C18": 2.11, "Ir1–C20": 2.1, "C18–C20": 1.44, "Ir1–C22": 2.13, "C20–C22": 1.44, "C22–C24": 1.51, "C24–C27": 1.54, "Ir1–C30": 2.12, "C18–C30": 1.44, "C27–C30": 1.51}, "bader_charge_e": 0.15, "bader_charges_e": {"Ir1": 0.44, "C2": 0.02, "C6": 0.06, "C9": -0.06, "C10": -0.09, "C12": -0.2, "C14": -0.29, "C16": -0.09, "C18": -0.09, "C20": -0.08, "C22": -0.05, "C24": 0.06, "C27": 0.06, "C30": -0.05}, "work_function_eV": {"clean": 5.81, "with_it": 4.08}, "d_band_centre_of_the_bonded_atoms_when_clean_eV": -2.03, "largest_move_of_a_slab_atom_Å": 0.13, "wavenumbers_cm-1": "37i 24 30 49 62 72 79 102 105 141 157 169 188 239 245 256 358 392 403 438 458 478 498 510 572 589 610 632 651 702 746 756 778 812 821 824 833 861 867 870 891 899 924 936 947 972 995 998 1001 1028 1049 1051 1092 1100 1126 1146 1166 1175 1208 1223 1224 1241 1248 1300 1313 1319 1351 1359 1384 1397 1401 1412 1435 1438 1441 1446 2633 2698 2866 2893 2919 2923 2931 2972 2984 2988 2988 3009 3042 3050 3089 3100 3123"}}, "notes": ["Ir(EtCp)(chd)* is taken as it lands from the gas, with no full bond from its Ir to the slab. A form with one may be much lower, and may be the one in which it lands on another face.", "Whatever has over nine atoms other than H is in a wider cell than the rest. Each energy is taken against its own cell's clean slab."], "run_times": ["a search for a fragment's poses with the learned potential PET-MAD (156 atoms): 2,145 s on 16 vCPUs (AMD EPYC).", "a search for a step's saddles with the learned potential PET-MAD (156 atoms): 4,496 s on 16 vCPUs (AMD EPYC).", "rev-vdW-DF2 search for a saddle and its ends in our DFT code, with the learned potential PET-MAD choosing the steps (156 atoms): 37,068 s on 16 vCPUs (Intel Xeon).", "rev-vdW-DF2 relaxation of a slab in our DFT code (125 atoms): 186 s on 16 vCPUs (Intel Xeon).", "a run of our DFT code that needed more memory, 2 runs (125 to 156 atoms): 231 to 1,059 s each on 16 vCPUs (AMD EPYC, Intel Xeon).", "rev-vdW-DF2 single point on a slab in our DFT code, with a search for lower electronic states, 2 runs (125 to 156 atoms): 579 to 959 s each on 32 vCPUs (AMD EPYC).", "r²SCAN+rVV10 single point on a slab in our DFT code, with a search for lower electronic states, 2 runs (125 to 156 atoms): 683 to 1,051 s each on 16 vCPUs (AMD EPYC, Intel Xeon).", "optB88-vdW single point on a slab in our DFT code, with a search for lower electronic states, 2 runs (125 to 156 atoms): 213 to 350 s each on 16 vCPUs (AMD EPYC).", "RPBE single point on a slab in our DFT code, with a search for lower electronic states, 2 runs (125 to 156 atoms): 152 to 268 s each on 16 vCPUs (AMD EPYC, Intel Xeon).", "rev-vdW-DF2 single point on a slab in our DFT code, with a search for lower electronic states (125 atoms): 294 s on 16 vCPUs (Intel Xeon).", "searches for saddles and their ends with a learned potential, and not DFT (156 atoms): 40 s on one shared H100.", "rev-vdW-DF2 force constants of an adsorbate by finite differences in our DFT code, 6 runs (156 atoms): 1,977 to 6,332 s each on 16 vCPUs (Intel Xeon)."]}